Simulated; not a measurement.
{"formula": "Ho6MnBi2", "space_group": "P-62m", "property": "electric field gradients and quadrupole couplings", "method": {"name": "r²SCAN+rVV10", "program": "our DFT code", "known_error": "In our tests on 74 crystals, none a known magnet or with a U, 83 quadrupole couplings lay typically 10% from the measured ones, but small ones can be far off, and in four salts with nearly degenerate d orbitals Fe's Mössbauer splittings were mostly 1.6 to 3 times too large."}, "notes": ["The gradients are for atoms at rest. Vzz is the tensor's principal value of largest size. A coupling is the size of eQVzz/h, for the isotope's tabulated quadrupole moment Q (Stone, IAEA, INDC(NDS)-0833, 2021, and for Bi arXiv:2503.19488). A site's number counts its element's sites in the structure's order. The gradients are calculated with harder PAW data than usual, which can change the gradients at elements other than Bi by about a tenth.", "Spin–orbit coupling is left out, which can move the gradients at and beside Bi. In our tests it moved some heavy elements' by next to nothing, and Bi's in Bi₂Se₃ by over half.", "The gradients are those of the magnetic state, whose order, uneven filling of the orbitals or slight distortion can give a site a gradient or an asymmetry that the structure's symmetry forbids. Where it makes a site's atoms differ, the largest is given. An NQR line leaves out the hyperfine field of that order, which would split it.", "In our tests on five metals of lanthanides with 4f in the core, each relaxed in both codes, our DFT code's and VASP's gradients at atoms other than the lanthanide and Pt differed by up to a quarter, and small ones and their asymmetries by more.", "Any hyperfine field from the 4f moments of Ho is left out.", "The remaining notes are on the crystal's structure and ground state.", "Ho is calculated as trivalent, with its 4f electrons held in the core, so their moment and levels are left out. Its PAW file is pslibrary's, regenerated with an added f projector that was set by agreement with VASP.", "The ground state's values with spin–orbit coupling are our DFT code's without it, plus the changes that VASP finds in r²SCAN, since our DFT code can't add it with our PAW files that hold 4f electrons in the core.", "r²SCAN+rVV10 can give a metal moments that are too large, or that the real one lacks, and can choose the wrong order."], "caution": "Some of these results are doubtful; see the notes after them.", "values": {"sites": {"Ho1": {"Vzz_1e21_V_per_m2": null}, "Ho2": {"Vzz_1e21_V_per_m2": null}, "Mn": {"Vzz_1e21_V_per_m2": 0.17, "asymmetry": 0.0, "isotope": "55Mn", "quadrupole_coupling_size_MHz": 1.34, "highest_NQR_line_MHz": 0.403}, "Bi": {"Vzz_1e21_V_per_m2": 1.56, "asymmetry": 0.0, "Vzz_axis": "along c", "isotope": "209Bi", "quadrupole_coupling_size_MHz": 15.9, "highest_NQR_line_MHz": 2.64}}}, "structure": {"cell": {"a": 8.156, "c": 4.329}, "sites": [["Ho", "3f", 0.3993, 0, 0], ["Ho", "3g", 0.763, 0, 0.5], ["Mn", "1a", 0, 0, 0], ["Bi", "2d", "1/3", "2/3", 0.5]], "relaxed_in": "r²SCAN+rVV10", "starting_structure": "a calculated one from the Materials Project"}, "ground_state": {"method": "r²SCAN+rVV10", "program": "our DFT code", "energy_above_hull_meV_per_atom": 0, "magnetic_order_without_4f_moments": "ferrimagnetic"}, "notes_on_the_results": {"notes": ["In 10²¹ V/m², Vzz comes out as −8.74 (asymmetry 0.28) at Ho1 and +4.2 (asymmetry 0.09) at Ho2. That isn't given as a value, since the 4f electrons are frozen as a round shell, which leaves out their own gradient.", "By Löwdin's projections, Bi's p orbital along the axis of Vzz holds 1.30 electrons, and the two across it 1.29 each on average. These counts move charge from anions to cations, so they compare only between sites with like neighbours, and to about 0.03 electron. In our tests an imbalance of under 0.2 electron followed the gradient poorly.", "At Mn, a coarser mesh of k-points may change the gradient by up to a quarter, or by 0.04 × 10²¹ V/m² where it is small."]}, "run_times": {"this_property": ["Our DFT code, r²SCAN+rVV10 single point with electric field gradients, 2 runs (9 atoms, spin-polarised, 800 eV cutoff): 3.5 min (960 k-points) and 4.5 min (1,900 k-points) on 16 vCPUs (AMD EPYC).", "Our DFT code, r²SCAN+rVV10 single point (9 atoms, 432 k-points, spin-polarised): 55 s on 16 vCPUs (AMD EPYC).", "Together these used 2.4 vCPU-hours."]}}